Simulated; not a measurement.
{"title": "Diffusion of Cd through NiAl, by Ni vacancies", "series": ["Cd in intermetallic compounds, on a host atom's site", "Guests in NiAl, on the Ni site"], "method": "Plane-wave PAW DFT in our DFT code, in a neutral periodic cell of the ideal crystal, of fixed size, at 0 K, with no zero-point energy or spin–orbit coupling. The learned potential PET-OMat-S 1.0 proposed starting structures, and gives none of the values. r²SCAN relaxed them with quicker settings: a 2×2×2 k-mesh, a smearing of 0.2 eV, coarser grids, larger cores for a host's late metals, and plane waves that fade out around 390 eV. r²SCAN's energies are single points at those structures, on a 6×6×6 mesh (interpolated from a coarser one) with that cutoff at 510 eV and a search for lower electronic and magnetic states, and are extrapolated from a smearing of 0.1 eV to none. PBEsol, RPBE and optB86b-vdW gave single points on the coarse mesh, with spin only where r²SCAN has moments and with those structures stretched to each one's own lattice, and take r²SCAN's correction for the mesh.", "search": "The potential found 7 forms and tried 34 paths between them. r²SCAN then made 7 relaxations, screened the saddles that could matter by single points, and made 6 climbing-image elastic bands, from bent starts. No saddle's vibrations were calculated. The search allows one vacancy, within 5.2 Å of the guest, and at most one host atom on a wrong site, so it leaves out clusters of vacancies. This is diffusion through the perfect lattice, while in a real film grain boundaries are often much faster.", "definitions": "The migration barrier is the highest saddle of the lowest path found on which the guest can travel without end, over the defect's lowest form. The pair has to travel as a whole, so the vacancy must also get round the guest, or leave it and come back. A binding energy is positive where the two attract. The activation energies are the highest saddle over the lone guest on its site, with and without the cost of making the vacancy, and hold at low temperature while few guests are paired. But where a vacancy costs less than the binding energy, most guests on these sites are paired in equilibrium, so the one with equilibrium vacancies counts from the pair, and equals the migration barrier. Clusters aren't allowed for. A guest that prefers another sort of site has to pay that difference too. A removed host atom goes to a reservoir at either of two limits. Each is where the host meets that pure element (face-centred cubic Ni; face-centred cubic Al) or, if that comes first, where the other element's vacancies cost nothing. Each method has its own limits, which are named as in r²SCAN. These are outer bounds, which ignore antisites, the host's other compounds and any that the guest would form. A relaxation volume is by how much the defect would swell a free crystal, and directions are on the conventional cell's three axes.", "known_errors": "Against measurements, the main method's activation energies with equilibrium vacancies, taken at a pure element's chemical potential or midway between the two and not at these records' narrower limits, were 51% off on average (2.25 eV, and at worst 101% too high, for Mo in MoSi₂) for 10 cases in TiC, ZrC, NbC, NiAl, MoSi₂, TiSi₂, CoSi₂ and TiN, and 9 were too high. That misses our mark for the values. The other functionals erred alike. The cell's size and the search's limits explain a part. The rest, which wasn't tested, is probably that real samples are off stoichiometry, and diffuse by clusters of defects or along boundaries. So diffusion in a real film may be many decades faster. The barrier wasn't checked apart from the other terms. In tests, a final mesh 1.6 times as dense moved 9 barriers by 0.01 eV on average (0.4% of their size, and 0.03 eV at most), and 21 vacancies' formation energies by 0.03 eV on average (1.4% of their size, and 0.13 eV at most). Cells of twice the size moved 14 barriers by 0.09 eV on average (3.0% of their size, and 0.39 eV at most), and 12 vacancies' formation energies by 0.07 eV on average (2.3% of their size, and 0.29 eV at most). VASP in our DFT code's place moved 7 barriers by 0.01 eV on average (0.3% of their size, and 0.02 eV at most), and 4 vacancies' formation energies by 0.01 eV on average (0.3% of their size, and 0.02 eV at most). The search can miss a lower path or form. Of 53 routes that a test searched again, twice as hard and with other potentials, 4 ended with a saddle or a resting form over 0.1 eV lower, and 2 with one that much higher, by up to 23% of the barrier. Binding energies are less sure in proportion. The denser mesh moved 7 of them by 0.03 eV on average (9% of their size, and 0.06 eV at most), and the larger cells moved 10 by 0.04 eV (10%, and 0.14 eV at most).", "doubts": ["Some of these results are doubtful; see the notes after them."], "host": {"name": "NiAl", "structure": "CsCl type", "space_group": "Pm-3m (221)", "r²SCAN lattice constants, Å": [2.864, 2.864, 2.864], "r²SCAN bulk modulus, GPa": 176, "supercell": "108 sites, at least 12.15 Å from their images", "formation energy, eV per atom": {"r²SCAN": -0.67, "PBEsol": -0.67, "RPBE": -0.64, "optB86b-vdW": -0.66}, "r²SCAN mean Bader charges, e": {"Ni": -1.94, "Al": 1.94}, "r²SCAN chemical potentials, in eV from the pure elements'": {"Ni-rich": {"Ni": 0.0, "Al": -1.35}, "Al-rich (where Ni vacancies cost nothing)": {"Ni": -1.06, "Al": -0.29}}}, "values": {"migration barrier, eV": {"r²SCAN": 2.79, "PBEsol": 2.65, "RPBE": 2.41, "optB86b-vdW": 2.49}, "vacancy's formation energy, eV": {"against pure Ni": {"r²SCAN": 1.06, "PBEsol": 1.12, "RPBE": 1.04, "optB86b-vdW": 1.06}, "Ni-rich": {"r²SCAN": 1.06, "PBEsol": 1.12, "RPBE": 1.04, "optB86b-vdW": 1.06}, "Al-rich (where Ni vacancies cost nothing)": {"r²SCAN": 0.0, "PBEsol": 0.0, "RPBE": 0.0, "optB86b-vdW": 0.0}}, "activation energy with equilibrium vacancies, eV": {"Ni-rich": {"r²SCAN": 3.73, "PBEsol": 3.65, "RPBE": 3.33, "optB86b-vdW": 3.43}, "Al-rich (where Ni vacancies cost nothing)": {"r²SCAN": 2.79, "PBEsol": 2.65, "RPBE": 2.41, "optB86b-vdW": 2.49}}, "binding energy of the lowest pair, eV": {"r²SCAN": 0.12, "PBEsol": 0.12, "RPBE": 0.12, "optB86b-vdW": 0.12}, "activation energy at a fixed concentration of vacancies, eV": {"r²SCAN": 2.67, "PBEsol": 2.53, "RPBE": 2.28, "optB86b-vdW": 2.37}, "r²SCAN binding energy of a pair 4.96 Å apart, eV": 0.12, "the path's highest hop that moves the guest": {"in which": "an atom of Al moves 2.35 Å and the guest moves 2.26 Å", "its top over the lowest pair, eV": {"r²SCAN": 1.29, "PBEsol": 1.25, "RPBE": 1.09, "optB86b-vdW": 1.18}}, "directions": "That barrier is for travel in all three dimensions.", "agreement": "r²SCAN, PBEsol, RPBE and optB86b-vdW put the migration barrier from 2.41 to 2.79 eV, a spread of 14% of r²SCAN's value."}, "rates": {"about": "Each is log₁₀ of a rate in s⁻¹, as ν exp(−E/kT) with that functional's energy. ν is 5.1 THz, the frequency in a sine-shaped well of the limiting hop's r²SCAN height, length and mass. That leaves out the entropy and the number of equivalent hops, which can add two or more decades, and an error of 0.1 eV is 0.75 decades at 400 °C.", "one pair's passages over the highest saddle": {"100 °C": {"r²SCAN": -25.0, "PBEsol": -23.1, "RPBE": -19.8, "optB86b-vdW": -20.9}, "400 °C": {"r²SCAN": -8.2, "PBEsol": -7.1, "RPBE": -5.3, "optB86b-vdW": -5.9}, "800 °C": {"r²SCAN": -0.4, "PBEsol": 0.3, "RPBE": 1.4, "optB86b-vdW": 1.0}}}, "the lowest form, in r²SCAN": {"form": "The guest is on a site of Ni, 0.06 Å from its centre. Empty site: Ni (4.9 Å from the guest).", "guest's nearest atoms' distances, Å": {"Al": [2.61, 2.61, 2.61, 2.64, 2.64, 2.64, 2.66, 2.7], "Ni": [2.82, 2.82, 2.82, 2.89, 2.89, 2.89]}, "guest's Bader charge, e": -1.07, "guest's Bader volume, Å³": 19.5, "guest's moment, μB": 0.0, "relaxation volume, Å³": 8.2, "atoms around the guest (x y z from it, Å)": "Al 1.56 1.48 1.48; Al -1.48 -1.56 1.48; Al -1.48 1.48 -1.56; Al 1.55 1.48 -1.55; Al 1.55 -1.55 1.48; Al -1.48 -1.55 -1.55; Al 1.54 -1.54 -1.54; Al -1.56 1.56 1.56; Ni 0.01 -0.01 2.82; Ni 0.02 2.82 -0.02; Ni -2.82 -0.02 -0.02; Ni 2.89 -0.03 -0.03; Ni 0.03 -0.03 -2.89; Ni 0.03 -2.89 -0.03"}, "the highest saddle, in r²SCAN": {"on a hop in which": "an atom of Ni moves 2.95 Å", "that atom's nearest atoms' distances, Å": {"Al": [2.18, 2.23, 2.3, 2.36], "Cd": [2.83]}, "guest's nearest atoms' distances, Å": {"Al": [2.61, 2.61, 2.63, 2.63, 2.65, 2.66, 2.69, 2.69], "Ni": [2.74, 2.83, 2.87, 2.91, 2.92, 2.95]}, "guest's Bader charge, e": -1.0, "guest's Bader volume, Å³": 19.6, "guest's moment, μB": 0.0, "relaxation volume, Å³": 15.3, "atoms around the guest (x y z from it, Å)": "Al 1.56 -1.52 1.44; Al 1.56 1.52 1.44; Al -1.46 -1.84 1.16; Al -1.46 1.77 1.29; Al -1.43 1.54 -1.60; Al -1.43 -1.55 -1.62; Al 1.57 1.49 -1.59; Al 1.58 -1.49 -1.60; Ni -2.74 0.00 -0.08; Ni -1.35 -0.11 2.48; Ni 2.87 0.00 -0.04; Ni 0.13 2.91 -0.11; Ni 0.07 0.00 -2.92; Ni 0.17 -2.94 -0.14"}, "path": {"about": "Energies here are r²SCAN's with the quicker settings, over form A, which is the lowest with the final ones. These hops can be repeated without end, and each round advances the guest by 2.03 Å along [0 1 1] on average.", "forms": {"A": {"energy, eV": 0.0, "form": "The guest is on a site of Ni, 0.06 Å from its centre. Empty site: Ni (4.9 Å from the guest)."}, "B": {"energy, eV": 0.06, "form": "The guest is on a site of Ni, 0.02 Å from its centre. Empty site: Ni (4.0 Å from the guest)."}, "C": {"energy, eV": 0.18, "form": "The guest is on a site of Ni, 0.01 Å from its centre. Empty site: Ni (2.9 Å from the guest)."}, "D": {"energy, eV": 0.36, "form": "The guest is on a site of Al, 0.21 Å from its centre. Empty or shared site: Ni (2.3 Å from the guest). An atom of Al (2.6 Å from the guest) stands on a site of Ni."}}, "hops": [{"from": "B", "to": "C", "in which": "an atom of Ni moves 2.95 Å", "top, eV": 2.81}, {"from": "C", "to": "B", "in which": "an atom of Ni moves 2.95 Å", "top, eV": 2.81}, {"from": "B", "to": "D", "in which": "an atom of Al moves 2.35 Å and the guest moves 2.26 Å", "top, eV": 1.27}, {"from": "D", "to": "D", "in which": "an atom of Al moves 2.4 Å and an atom of Al moves 2.4 Å", "top, eV": 1.86}, {"from": "D", "to": "B", "in which": "an atom of Al moves 2.35 Å and the guest moves 2.26 Å", "top, eV": 1.27}]}, "notes_on_the_results": {"doubts": ["A host atom's hop limits the path, and atoms can take wrong sites well under its top. Cycles with two host atoms on wrong sites weren't tried, so the barrier is an upper bound."]}, "run_times": ["r²SCAN relaxation of the perfect supercell, in our DFT code (108 atoms): 32 s on 16 vCPUs (AMD EPYC).", "r²SCAN single points at the full cutoff, on the fine mesh with a search for lower electronic states, and on the coarse mesh, in our DFT code, 2 runs (107 to 108 atoms): 1,017 to 1,197 s each on 16 vCPUs (AMD EPYC).", "single points in PBEsol, RPBE, optB86b-vdW, in our DFT code, 2 runs (107 to 108 atoms): 82 to 93 s each on 8 vCPUs (AMD EPYC).", "relaxations of a reference crystal or molecule in each functional, in our DFT code, 8 runs (1 to 2 atoms): 6 to 23 s each on 8 vCPUs (AMD EPYC, Intel Xeon).", "a search for forms and paths with the learned potential PET-OMat-S 1.0, which only proposes structures (107 atoms): 609 s on 8 vCPUs (AMD EPYC).", "a stretch of the search for the lowest path, which is many r²SCAN relaxations and elastic bands, in our DFT code (107 atoms): 105 s on one H100.", "r²SCAN single points at the full cutoff, on the fine mesh with a search for lower electronic states, and on the coarse mesh, in our DFT code, 6 runs (107 to 108 atoms): 47 to 55 s each on one H100.", "single points in PBEsol, RPBE, optB86b-vdW, in our DFT code, 2 runs (107 to 108 atoms): 10 to 26 s each on one H100.", "a search for single sites' forms with the learned potential PET-OMat-S 1.0, which only proposes structures, 2 runs (107 to 108 atoms): 52 to 409 s each on 4 vCPUs (AMD EPYC).", "r²SCAN relaxations of one site, in our DFT code, 2 runs (107 to 108 atoms): 25 to 42 s each on 8 vCPUs (AMD EPYC, AMD EPYC 9755)."]}